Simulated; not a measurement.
{"formula": "CH6BeBr3P", "space_group": "Pc", "property": "spin–orbit splittings at the band edges", "method": {"name": "r²SCAN with spin–orbit coupling", "program": "dft", "known_error": "In our tests on 11 semiconductors with no atom heavier than tellurium, r²SCAN's split-off energies were typically 5% under the measured ones (in Carrier and Wei, arXiv:cond-mat/0403409), while its gaps are usually too narrow, and its spin splittings have had only one test against measurement (Sakano et al., arXiv:1205.3005)."}, "notes": ["The bands, and so the gap, were made self-consistent with spin–orbit coupling, with no atom moved.", "Coordinates of k are in the reciprocal axes of the conventional cell.", "The remaining notes are on the crystal's structure and ground state.", "The gap in r²SCAN+rVV10 is typically 20 to 30% too narrow, by our tests."], "caution": "The crystal's structure or ground state is in some doubt; see the notes after the results.", "values": {"r²SCAN_gap_without_the_coupling_eV": 5.2, "r²SCAN_gap_with_the_coupling_eV": 5.13, "valence_top_at": "near k = (0.33, 0.5, −0.5)", "conduction_bottom_at": "Γ", "valence_spin_splitting_meV": 19, "valence_spin_splitting_coefficient_α_eV_Å": 0.09, "conduction_spin_splitting_meV": 0, "conduction_spin_splitting_coefficient_α_eV_Å": "under 0.05"}, "structure": {"cell": {"a": 7.933, "b": 5.797, "c": 17.524, "beta": 110.64}, "sites": [["Be", "2a", 0, 0.2302, 0], ["Be", "2a", 0.2414, 0.2588, 0.6447], ["C", "2a", 0.4686, 0.0685, 0.3614], ["C", "2a", 0.748, 0.4429, 0.1611], ["P", "2a", 0.4898, 0.0557, 0.4659], ["P", "2a", 0.7446, 0.4717, 0.2622], ["H", "2a", 0.3358, -0.0058, 0.8237], ["H", "2a", 0.388, 0.2311, 0.4834], ["H", "2a", 0.4309, 0.1538, 0.9867], ["H", "2a", 0.4831, 0.2479, 0.3464], ["H", "2a", 0.5721, 0.0387, 0.8518], ["H", "2a", 0.5692, 0.496, 0.2628], ["H", "2a", 0.6692, 0.0874, 0.5168], ["H", "2a", 0.768, 0.3879, 0.6388], ["H", "2a", 0.6203, 0.3703, 0.1219], ["H", "2a", 0.8191, 0.2753, 0.3089], ["H", "2a", 0.8478, 0.3394, 0.8034], ["H", "2a", 0.8592, 0.3305, 0.1628], ["Br", "2a", 0.0087, 0.0112, 0.6021], ["Br", "2a", 0.0346, 0.0371, 0.9021], ["Br", "2a", 0.2297, 0.4798, 0.0459], ["Br", "2a", 0.2231, 0.4314, 0.7486], ["Br", "2a", 0.4886, 0.0685, 0.6641], ["Br", "2a", 0.7495, 0.42, 0.9617]], "relaxed_in": "r²SCAN+rVV10", "starting_structure": "a calculated one from the Alexandria database"}, "ground_state": {"method": "r²SCAN+rVV10", "program": "dft", "energy_above_hull_meV_per_atom": 0, "magnetic_order": "none"}, "notes_on_the_results": {"notes": ["Without the coupling, neither edge is a threefold level that lies clear of the other bands, so no split-off energy is given.", "Spins at the valence edge: the band's two branches lie 19 meV apart. The edge lies 0.141 Å⁻¹ from the zone-boundary point k = (0.5, 0.5, −0.5), where time reversal makes them meet, and 7.7 meV higher than the band there. Near that point they part by 2αk, with a linear coefficient α of 0.09 eV Å roughly along [3 0 −1], 0.07 roughly along [3 0 2], and next to nothing at right angles to both. The spins keep mostly to one axis, along [0 1 0]. Their component along it makes up 100% of their squared length, with each direction of k weighted by its splitting squared. But the spin–orbit field that splits the branches keeps less to one axis than the spins do, since they follow it more fully along some axes than along others. The field's share, which is the largest α² over the sum of α² along α's three principal axes, is 61%, and counts as the overall share. Rashba's pattern makes up 50% of the spins' squared length, with the same weights.", "Spins at the conduction edge: the band's two branches lie within 1 meV of each other. Near Γ they have no splitting that is linear in k, or one with a coefficient under 0.05 eV Å. The fit gives about 0.018, which is too small to be resolved here.", "The remaining notes are on the crystal's structure and ground state.", "The crystal's relaxation moved far from the starting structure."]}, "run_times": {"this_property": ["r²SCAN single point (48 atoms, 12 k-points): 30 s on 4 vCPUs (Intel Xeon).", "r²SCAN single point (48 atoms, 60 k-points): 18 s on 16 vCPUs (AMD EPYC).", "r²SCAN single point with band energies, 2 runs (48 atoms, 12 k-points): 19 s (bands at 21 k-points) and 55 s (bands at 41 k-points) on 16 vCPUs (Intel Xeon).", "r²SCAN+SOC single point with band energies (48 atoms, 12 k-points, with a search for the band edges over many further k-points): 2.1 min on 16 vCPUs (AMD EPYC).", "Together these used 60 vCPU-minutes."]}}